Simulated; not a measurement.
{"material": "Pnma Co₂Si(001) on Fm-3m LaN(100)", "family": "metals on semiconductors and insulators", "design": {"substrate": "LaN", "film": "Co2Si", "fit": 1}, "method": "One abrupt interface between two stoichiometric slabs in vacuum, at 0 K, with the film strained to the substrate. Indices are on the axes of each space group's standard setting. Each crystal was relaxed beforehand in r²SCAN+rVV10 in VASP. The learned potential PET-MAD ranked its faces and endings, and with D3 chose the arrangement, and but for magnetic metals and some other magnets set the film's thinning and inner displacements and each slab's far face, which DFT holds as they are. r²SCAN+rVV10 in our DFT code (PAW, 480 eV, dipole correction) relaxed up to 6 Å on each side of the interface, and the same atoms of each slab alone, for up to three pairs of endings. The values are those of the pair with the highest work of separation less the cost of its two cuts, which is the potential's less what the bare slabs gain in DFT. Band edges are those of the unstrained bulk crystals in HSE06, plus any spin–orbit shift from r²SCAN in VASP, lined up by the atoms' potentials in each slab's middle, and followed to the interface along any field there.", "check_against_measurements": {"summary": "The barriers were compared with published measurements on 249 pairs, whatever face was measured and with a pair's two barriers related by its measured gap, and were 0.45 eV off for electrons and 0.53 for holes (root mean square), with the largest misses on wide gaps. Their differences between two substrates under one metal beat predicting none, though for electrons only narrowly without the gaps of over 5 eV, but those between two metals on one substrate didn't: they were 0.44 eV off against 0.38, though 70% of those measured at 0.2 eV or more had the right sign. The works were compared with those of 62 pairs, mostly from liquid drops on ceramics or glass and then raised by 28% (the median by which the solid metals' calculated surface energies exceed their liquids' measured surface tensions), and were 0.76 J/m² too high on average, most of all on nitrides, SiC and diamond, and their differences were worse than predicting none (1.04 against 0.54 J/m²). The dipole is unchecked. Where two metals' barriers were calculated to differ by 0.65 eV or more, the measured difference was typically a third of that, so a ranking of metals is the calculation's, and may not hold in real contacts. The 25 electron barriers that were calculated at 0.6 eV or less, with 1.5 eV or more for holes, were 0.5 eV too low on average. About a fifth of the library was added after this comparison: most of its magnets, ordered alloys and semimetals, every crystal of over 24 atoms, and those with Pr, Nd or a noble gas. Eleven electron barriers with those metals, seven of them Cr's, were then 0.77 eV off, or 0.43 without Cr on BN, which was 2.2 eV too low. Three more were stopped unfinished.", "properties": {"electron barrier": {"bar": "missed, with an error in a change of substrate of 0.63 eV, against a bar of 0.40 and 1.31 for predicting no change", "least_change_taken_as_resolved": "0.65 eV"}, "hole barrier": {"bar": "missed, with an error in a change of substrate of 0.80 eV, against a bar of 0.40 and 1.71 for predicting no change", "least_change_taken_as_resolved": "0.8 eV"}}, "failed": {"a barrier's change between two metals on one substrate": "an error of 0.44 eV, against a bar of 0.40 and 0.38 for predicting no change", "work of separation": "an error in a change of 1.04 J/m², against a bar of 0.45 and 0.54 for predicting no change"}}, "known_limit": "Against measurements of liquid metals on crystals with a gap, this method's works of separation did worse than predicting no change. They are those of ideal, clean faces, and can be many times the measured ones, above all on diamond, SiC and nitrides. Our DFT code often warns that a k-mesh, which is shifted off Γ, lacks the crystal's symmetry. For 107 bulk crystals with that warning, the HSE06 gaps were within 0.1 eV of VASP's. Its effect on the slabs is untested.", "warnings": ["Co₂Si is taken to have no magnetic order, and so has no spin here, whether or not r²SCAN would give it a moment.", "Nothing tests how far the two crystals would react in time, or whether this interface could be grown. Other faces, endings or oxygen contents can give very different values."], "caution": "Some of these results are doubtful; see the notes after them.", "substrate": {"formula": "LaN", "space_group": "Fm-3m", "lattice_lengths_A": [5.29, 5.29, 5.29], "face": "(100)", "cells_in_the_ending": 1, "outer_planes_before_relaxing": "LaN, LaN at 2.6 Å", "on_the_relaxed_bare_face": "each element's outermost atom lies at a depth of 0.0 Å for La and 0.2 Å for N", "hse06_gap_eV": 0.64, "r2scan_rvv10_gap_without_spin_orbit_coupling_eV": 0.13, "spin_orbit_coupling_included": true, "bare_ionisation_energy_eV": 3.41, "bare_electron_affinity_eV": 2.77}, "film": {"formula": "Co2Si", "space_group": "Pnma", "lattice_lengths_A": [4.798, 3.659, 6.982], "face": "(001)", "cells_in_the_ending": 1, "outer_planes_before_relaxing": "CoSi, Co at 1.1 Å, Co at 1.5 Å, CoSi at 2.4 Å", "on_the_relaxed_bare_face": "each element's outermost atom lies at a depth of 0.0 Å for Co and 0.2 Å for Si", "note": "The lattice lengths are the unstrained crystal's, and the bare levels the strained film's.", "bare_work_function_eV": 4.84}, "fit": "3 cells of Co₂Si(001) on 4 of LaN(100), with [010] along [011], in 56.0 Å² and 144 atoms; the film is strained by +4.0% and +2.2% in the plane and −1.9% along its normal", "values": {"electron_barrier_eV": -0.31, "hole_barrier_eV": 0.95, "work_of_separation_J_per_m2": 2.7, "shortest_distance_across_A": 1.78, "interface_dipole_eV": 2.38}, "standard_errors": {"electron_barrier_eV": 0.31, "hole_barrier_eV": 0.31, "interface_dipole_eV": 0.31}, "definitions": {"electron_barrier_eV": "The substrate's conduction edge less the Fermi level.", "hole_barrier_eV": "The Fermi level less the substrate's valence edge.", "work_of_separation_J_per_m2": "The energy to part the interface into two relaxed slabs, with the film still strained.", "shortest_distance_across_A": "The shortest distance between an atom of the substrate and one of the film.", "interface_dipole_eV": "How far joining raises the film's levels against the substrate's, from where a common vacuum level puts them.", "standard_errors": "Rough allowances for tied endings, a field in a slab, charge in r²SCAN's bands or a semimetal's gap on the k-mesh. They aren't statistical, and leave out the method's own error."}, "search": ["the learned potential PET-MAD, with D3's dispersion, relaxed 32 placings, and has a work of separation of 2.96 J/m² for this one", "LaN ends, before relaxing and in one cell of its face, in LaN, LaN at 2.6 Å", "Co₂Si ends, before relaxing and in one cell of its face, in CoSi, Co at 1.1 Å, Co at 1.5 Å, CoSi at 2.4 Å"], "other_endings": [], "bonding": "shortest distance across 1.78 Å (Si–N, the film's atom first); contacts within 1.17 times their covalent radii and 0.7 Å of both atoms' shortest: Si–N 3.6 per nm² at 1.78–1.84 Å, Co–N 5.4 per nm² at 1.86–2.05 Å, Co–La 10.7 per nm² at 3.02–3.68 Å, Si–La 3.6 per nm² at 3.07 Å", "structure": {"cell_A": [[3.741, 0.0, 0.0], [0.0, 14.962, 0.0], [0.0, 0.0, 50.4]], "symbols": "La N La N La N La N La N La N La N La N La N La N La N La N La N La N La N La N La N La N La N La N La N La N La N La N La N La N La N La N La N La N La N La N La N La N La N La N Co Si Co Co Si Co Co Si Co Co Si Co Co Si Co Co Si Co Co Si Co Co Si Co Co Si Co Co Si Co Co Si Co Co Si Co Co Si Co Co Si Co Co Si Co Co Si Co Co Si Co Co Si Co Co Si Co Co Si Co Co Si Co Co Si Co Co Si Co Co Si Co", "substrate_atoms": 72, "positions_from_the_learned_potential_A": [[0.0, 0.0, 7.6], [1.86, 1.86, 7.69], [1.87, 1.87, 10.12], [3.74, 0.0, 10.04], [0.0, 0.0, 12.72], [1.87, 1.87, 12.72], [1.87, 1.87, 15.36], [0.0, 0.0, 15.36], [0.0, 0.0, 18.01], [1.87, 1.87, 18.01], [1.87, 1.87, 20.65], [0.0, -0.0, 20.65], [0.0, 0.0, 23.3], [1.87, 1.87, 23.3], [1.87, 1.86, 25.78], [3.73, 0.04, 25.92], [3.74, 0.03, 28.49], [1.87, 1.89, 28.92], [0.0, 3.74, 7.6], [1.86, 5.6, 7.69], [1.87, 5.61, 10.12], [3.74, 3.74, 10.04], [0.0, 3.74, 12.72], [1.87, 5.61, 12.72], [1.87, 5.61, 15.36], [-0.0, 3.74, 15.36], [-0.0, 3.74, 18.01], [1.87, 5.61, 18.01], [1.87, 5.61, 20.65], [0.0, 3.74, 20.65], [-0.0, 3.74, 23.3], [1.87, 5.61, 23.3], [1.88, 5.64, 25.84], [3.73, 3.67, 25.85], [3.74, 3.8, 28.35], [1.87, 5.51, 28.29], [0.0, 7.48, 7.6], [1.86, 9.34, 7.69], [1.87, 9.35, 10.12], [3.74, 7.48, 10.04], [0.0, 7.48, 12.72], [1.87, 9.35, 12.72], [1.87, 9.35, 15.36], [-0.0, 7.48, 15.36], [-0.0, 7.48, 18.01], [1.87, 9.35, 18.01], [1.87, 9.35, 20.65], [0.0, 7.48, 20.65], [-0.0, 7.48, 23.3], [1.87, 9.35, 23.3], [1.88, 9.35, 25.88], [3.74, 7.48, 25.9], [0.0, 7.44, 28.44], [1.87, 9.41, 28.36], [0.0, 11.22, 7.6], [1.86, 13.08, 7.69], [1.87, 13.09, 10.12], [3.74, 11.22, 10.04], [0.0, 11.22, 12.72], [1.87, 13.09, 12.72], [1.87, 13.09, 15.36], [-0.0, 11.22, 15.36], [-0.0, 11.22, 18.01], [1.87, 13.09, 18.01], [1.87, 13.09, 20.65], [0.0, 11.22, 20.65], [-0.0, 11.22, 23.3], [1.87, 13.09, 23.3], [1.87, 13.06, 25.88], [3.73, 11.28, 25.91], [3.74, 11.19, 28.48], [1.87, 12.96, 28.48], [0.0, 12.35, 42.8], [0.0, 9.97, 42.66], [1.87, 13.63, 41.96], [1.87, 11.08, 41.57], [0.0, 12.25, 40.66], [0.0, 9.63, 40.43], [1.87, 12.93, 39.6], [1.87, 10.27, 39.35], [0.0, 11.42, 38.54], [0.0, 8.93, 38.08], [1.87, 12.73, 37.33], [1.87, 10.41, 37.08], [0.0, 12.11, 36.17], [0.0, 9.79, 35.93], [1.87, 13.57, 35.13], [1.87, 11.11, 34.68], [0.0, 12.24, 33.86], [3.74, 9.67, 33.65], [1.87, 12.84, 32.67], [1.87, 10.36, 32.46], [3.74, 11.42, 31.55], [0.0, 8.86, 31.38], [1.87, 13.13, 30.27], [1.87, 9.52, 30.2], [0.0, 7.37, 42.8], [0.0, 4.98, 42.66], [1.87, 8.64, 41.96], [1.87, 6.09, 41.57], [0.0, 7.26, 40.66], [0.0, 4.64, 40.43], [1.87, 7.95, 39.6], [1.87, 5.28, 39.35], [0.0, 6.44, 38.54], [0.0, 3.94, 38.08], [1.87, 7.74, 37.33], [1.87, 5.42, 37.08], [0.0, 7.13, 36.17], [0.0, 4.81, 35.93], [1.87, 8.63, 35.2], [1.87, 6.11, 34.69], [0.0, 7.34, 33.96], [3.74, 4.61, 33.69], [1.87, 8.01, 32.9], [1.87, 5.17, 32.54], [3.74, 6.42, 31.8], [0.0, 3.93, 31.33], [1.87, 7.41, 30.84], [1.87, 5.31, 30.2], [0.0, 2.38, 42.8], [0.0, 14.96, 42.66], [1.87, 3.65, 41.96], [1.87, 1.1, 41.57], [0.0, 2.27, 40.66], [0.0, 14.61, 40.43], [1.87, 2.96, 39.6], [1.87, 0.3, 39.35], [0.0, 1.45, 38.54], [0.0, 13.92, 38.08], [1.87, 2.75, 37.33], [1.87, 0.44, 37.08], [0.0, 2.14, 36.17], [0.0, 14.78, 35.93], [1.87, 3.62, 35.16], [1.87, 1.11, 34.73], [0.0, 2.3, 33.93], [3.74, 14.55, 33.68], [1.87, 2.88, 32.8], [1.87, 0.27, 32.64], [0.0, 1.49, 31.74], [0.0, 13.95, 31.3], [1.87, 2.79, 30.52], [1.87, 0.49, 30.47]], "relaxed_positions_A": [[0.0, 0.0, 7.6], [1.86, 1.86, 7.69], [1.87, 1.87, 10.12], [3.74, 0.0, 10.04], [0.0, 0.0, 12.72], [1.87, 1.87, 12.72], [1.87, 1.87, 15.36], [0.0, 0.0, 15.36], [0.0, 0.0, 18.01], [1.87, 1.87, 18.01], [1.87, 1.87, 20.65], [0.0, 0.0, 20.65], [0.0, 0.0, 23.3], [1.87, 1.87, 23.3], [1.87, 1.89, 25.83], [3.73, 0.04, 25.97], [3.74, 0.07, 28.55], [1.87, 1.88, 28.99], [0.0, 3.74, 7.6], [1.86, 5.6, 7.69], [1.87, 5.61, 10.12], [3.74, 3.74, 10.04], [0.0, 3.74, 12.72], [1.87, 5.61, 12.72], [1.87, 5.61, 15.36], [0.0, 3.74, 15.36], [0.0, 3.74, 18.01], [1.87, 5.61, 18.01], [1.87, 5.61, 20.65], [0.0, 3.74, 20.65], [0.0, 3.74, 23.3], [1.87, 5.61, 23.3], [1.87, 5.66, 25.87], [3.73, 3.65, 25.86], [3.74, 3.83, 28.41], [1.87, 5.5, 28.3], [0.0, 7.48, 7.6], [1.86, 9.34, 7.69], [1.87, 9.35, 10.12], [3.74, 7.48, 10.04], [0.0, 7.48, 12.72], [1.87, 9.35, 12.72], [1.87, 9.35, 15.36], [0.0, 7.48, 15.36], [0.0, 7.48, 18.01], [1.87, 9.35, 18.01], [1.87, 9.35, 20.65], [0.0, 7.48, 20.65], [0.0, 7.48, 23.3], [1.87, 9.35, 23.3], [1.87, 9.35, 25.95], [3.74, 7.49, 25.92], [-0.0, 7.42, 28.54], [1.87, 9.38, 28.44], [0.0, 11.22, 7.6], [1.86, 13.08, 7.69], [1.87, 13.09, 10.12], [3.74, 11.22, 10.04], [0.0, 11.22, 12.72], [1.87, 13.09, 12.72], [1.87, 13.09, 15.36], [0.0, 11.22, 15.36], [0.0, 11.22, 18.01], [1.87, 13.09, 18.01], [1.87, 13.09, 20.65], [0.0, 11.22, 20.65], [0.0, 11.22, 23.3], [1.87, 13.09, 23.3], [1.87, 13.07, 25.96], [3.74, 11.28, 25.98], [3.74, 11.18, 28.62], [1.87, 12.93, 28.58], [0.0, 12.35, 42.89], [-0.0, 9.97, 42.75], [1.87, 13.63, 42.04], [1.87, 11.08, 41.66], [-0.0, 12.25, 40.75], [-0.0, 9.63, 40.52], [1.87, 12.93, 39.69], [1.87, 10.27, 39.44], [-0.0, 11.42, 38.63], [-0.0, 8.93, 38.17], [1.87, 12.73, 37.42], [1.87, 10.41, 37.17], [-0.0, 12.11, 36.26], [0.0, 9.79, 36.01], [1.87, 13.56, 35.22], [1.87, 11.1, 34.76], [0.0, 12.26, 33.96], [3.74, 9.73, 33.72], [1.87, 12.84, 32.75], [1.87, 10.39, 32.47], [3.74, 11.48, 31.66], [-0.0, 8.86, 31.47], [1.87, 13.22, 30.33], [1.87, 9.38, 30.3], [0.0, 7.37, 42.89], [-0.0, 4.98, 42.75], [1.87, 8.64, 42.04], [1.87, 6.09, 41.66], [-0.0, 7.26, 40.75], [-0.0, 4.64, 40.52], [1.87, 7.95, 39.69], [1.87, 5.28, 39.44], [-0.0, 6.44, 38.63], [-0.0, 3.94, 38.17], [1.87, 7.74, 37.42], [1.87, 5.42, 37.17], [-0.0, 7.13, 36.26], [0.0, 4.81, 36.01], [1.87, 8.63, 35.28], [1.87, 6.1, 34.72], [0.0, 7.41, 34.06], [3.74, 4.58, 33.77], [1.87, 8.1, 32.96], [1.87, 5.1, 32.56], [3.74, 6.43, 31.96], [0.0, 3.9, 31.43], [1.87, 7.3, 30.97], [1.87, 5.24, 30.24], [0.0, 2.38, 42.89], [-0.0, 14.96, 42.75], [1.87, 3.65, 42.04], [1.87, 1.1, 41.66], [-0.0, 2.27, 40.75], [-0.0, 14.61, 40.52], [1.87, 2.96, 39.69], [1.87, 0.3, 39.44], [-0.0, 1.45, 38.63], [-0.0, 13.92, 38.17], [1.87, 2.75, 37.42], [1.87, 0.44, 37.17], [-0.0, 2.14, 36.26], [0.0, 14.78, 36.01], [1.87, 3.6, 35.24], [1.87, 1.09, 34.81], [0.0, 2.29, 34.02], [3.74, 14.55, 33.77], [1.87, 2.85, 32.88], [1.87, 0.23, 32.71], [0.0, 1.49, 31.84], [0.0, 13.96, 31.39], [1.87, 2.81, 30.58], [1.87, 0.55, 30.56]], "largest_force_eV_per_A": 0.053}, "notes_on_the_results": {"warnings": ["The Fermi level has reached r²SCAN's own conduction band, whose carriers hold it back, so the barriers are less sure. The edges are read just behind the relaxed atoms.", "A negative barrier's size isn't reliable, since the edges were corrected after the charge had settled, and the k-mesh misses the band's extremum. It means that there is little or no barrier, and that the other is about the gap.", "Co₂Si relaxed to a volume 6% under that of the measured structure from which it started."]}, "run_times": ["structure search with the learned potential PET-MAD and D3 (144 atoms): 294 s on 16 vCPUs (AMD EPYC).", "r²SCAN+rVV10 potentials and edges of a bulk crystal in our DFT code (2 atoms): 3 s on 16 vCPUs (AMD EPYC).", "HSE06 band edges of a bulk crystal in our DFT code (2 atoms): 4 s on 16 vCPUs (AMD EPYC).", "r²SCAN+rVV10 relaxation of a slab in our DFT code, 3 runs (72 to 144 atoms): 89 to 419 s each on 16 vCPUs (AMD EPYC).", "r²SCAN+rVV10 single point of a slab in our DFT code, 3 runs (72 to 144 atoms): 68 to 467 s each on 16 vCPUs (AMD EPYC)."]}